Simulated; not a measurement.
{"formula": "MgZr2Zn2", "space_group": "Cmmm", "property": "plasma frequency and Fermi velocity", "method": {"name": "r²SCAN", "program": "The DFT code and BoltzTraP2 26.3.1", "known_error": "In our tests on 28 metals, its plasma frequencies missed the measured ones by 13% in the median and were mostly too high, most of all in the magnets Fe and FeSn, at 1.7 and 2.6 times the measured."}, "notes": ["BoltzTraP2 interpolated the bands from 351 irreducible k-points. The sums over the Fermi surface are at 300 K, without spin–orbit coupling. The plasma frequency is Drude's, unscreened. All electrons are taken to have one mean free path λ, which isn't calculated. Correlations that make electrons heavier are left out."], "structure": {"cell": {"a": 4.209, "b": 13.777, "c": 3.298}, "sites": [["Mg", "2a", 0, 0, 0], ["Zr", "4j", 0, 0.3737, 0.5], ["Zn", "4i", 0, 0.2001, 0]], "relaxed_in": "r²SCAN", "starting_structure": "a calculated one from the Alexandria database"}, "values": {"plasma_frequency_eV": 3.41, "rms_fermi_velocity_1e5_m_per_s": 3.46, "resistivity_times_mean_free_path_1e-16_ohm_m2": 15.4, "lowest_plasma_frequency_eV": 3.02, "highest_plasma_frequency_eV": 3.77, "resistivity_times_mean_free_path_along_best_axis_1e-16_ohm_m2": 13.7, "resistivity_times_mean_free_path_along_worst_axis_1e-16_ohm_m2": 18.3}, "ground_state": {"method": "r²SCAN", "program": "dft", "energy_above_hull_meV_per_atom": 51, "magnetic_order": "none"}, "notes_on_the_results": {"notes": ["The plasma frequency is 3.77 eV along c, 3.39 along b and 3.02 along a, with a root mean square of 3.41. On their own k-mesh, these sums have 0.71 states per eV and atom at the Fermi level.", "The resistivity times λ is 13.7 × 10⁻¹⁶ Ω m² along c, 14.9 along b and 18.3 along a, with a harmonic mean of 15.4."]}, "run_times": {"this_property": ["r²SCAN single point with band energies, 3 runs (5 atoms, 448 k-points): from 14 s (bands at 149 k-points) to 19 s (bands at 320 k-points) on 4 vCPUs, summing to 50 s.", "BoltzTraP2, band interpolation and Boltzmann transport, 2 runs (5 atoms, 4 bands): 4 s (149 irreducible k-points) and 4 s (351 irreducible k-points) on 4 vCPUs (AMD EPYC).", "Together these used 3.9 vCPU-minutes."]}}